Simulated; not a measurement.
{"formula": "ScI2", "space_group": "P6_3mc", "property": "magnetic ground state among collinear orders", "method": {"name": "r²SCAN+rVV10", "program": "dft", "known_error": "On oxides and halides that come out as metals without a U in our tests, it told rightly whether a magnet has a net moment or is an antiferromagnet in 25 of 44, and gave moments to 32 of 38 that have no magnetic order. Its competing phases and elements may have used any of our builds. Put on one zero, their energies agreed within 0.13 meV per atom in nine of ten, but about one magnetic run in fifty ended in another state."}, "notes": ["The moments are spins alone, and a site's is that within a sphere whose radius is about 0.4 of its atom's shortest bond.", "The values with spin–orbit coupling rest on a further run, with no atom moved and the spins started along c. All the others leave it out.", "The polarisation is averaged over about 0.1 eV.", "Without a U, r²SCAN+rVV10 can turn an insulating oxide or halide with moments into a metal.", "r²SCAN+rVV10 can give a metal moments that are too large, or that the real one lacks, and can choose the wrong order."], "caution": "Some of these results are doubtful; see the notes after them.", "values": {"magnetic_order": "ferromagnetic", "kind_of_order_is_decided_in_this_method": true, "net_moment_μB_per_formula_unit": 0.47, "magnetisation_T": 0.056, "site_moments_μB": {"Sc": 0.31}, "spin_polarisation_at_fermi_level_percent": 27, "with_spin_orbit": {"sizes_of_spin_moments_μB": {"Sc": 0.5}, "net_spin_moment_μB_per_formula_unit": 0.75}, "without_it_on_the_same_k_points": {"sizes_of_spin_moments_μB": {"Sc": 0.5}, "net_spin_moment_μB_per_formula_unit": 0.76}, "list_of_orders": [{"order": "parallel spins (0.1 μB on Sc)", "energy_meV_per_magnetic_atom": 0}, {"order": "no moments", "energy_meV_per_magnetic_atom": 26}]}, "structure": {"cell": {"a": 4.02, "c": 14.173}, "sites": [["Sc", "2b", "1/3", "2/3", 0], ["I", "2a", 0, 0, 0.1271], ["I", "2b", "1/3", "2/3", 0.373]], "relaxed_in": "r²SCAN+rVV10", "starting_structure": "a calculated one from the Alexandria database"}, "ground_state": {"method": "r²SCAN+rVV10", "program": "dft", "energy_above_hull_meV_per_atom": 25}, "notes_on_the_results": {"notes": ["By their coarse meshes of k-points, the list's energies can be several meV off.", "This is the lowest state found from seven collinear starts. The list's distances and energies, per Sc, are from rougher runs with fewer k-points, on the structure relaxed from parallel spins. With the two compared states relaxed and with the full k-points, the best other state lies 7.7 meV per Sc higher.", "Its states at the Fermi level have no value with spin–orbit coupling, since the ground state and the further runs with it and without it don't all have the same net moment, which may or may not be the coupling's doing."]}}